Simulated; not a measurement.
{"formula": "HfZrO4", "space_group": "P-1", "property": "point defect", "of": {"defect": "interstitial H"}, "method": {"name": "HSE06 supercell at one k-point, with the atoms relaxed from where r²SCAN left them after a search in PBEsol, and corrected for its size, with r²SCAN's changes of energy in a larger supercell of 144 atoms", "program": "VASP 6.6.1, with our DFT code for the band gap and the permittivities, and pydefect 0.10.1 for the correction", "known_error": "Hydrogen's levels were 0.09 eV from measured ones on average in eight semiconductors, though in wide gaps it came out deep where a shallow state is also seen; those tests had no larger supercell and no relaxation in the hybrid."}, "notes": ["Charges from +1 to −1 were calculated, in a supercell of 72 atoms whose images lie 9.5 Å apart. There, at one mean-value k-point, away from Γ, VASP relaxed 30 defect structures with PBEsol, and then, with r²SCAN, the best at each charge that the defect held. A relaxation stops, often at its first step in the second functional, once it is predicted to gain under 4 meV more in the first or 8 meV in the second, and that gain is counted. One that runs out of steps may have up to 50 meV left. The size correction (after Kumagai and Oba) uses a static permittivity of 16 to 21 by axis.", "Only its likeliest places were calculated, so a lower one may have been missed. Only the nearest neighbours are listed, so longer bonds may be left out.", "The remaining notes are on the crystal's structure and ground state.", "The gap in r²SCAN is typically 20 to 30% too narrow, by our tests."], "caution": "Some of these results are doubtful; see the notes after them.", "values": {"host_band_gap_eV": 5.43, "stable_charges": [1, -1], "transition_levels": [{"charges": "+1/-1", "above_valence_band_eV": 4.02, "below_conduction_band_eV": 1.41}]}, "structure": {"cell": {"a": 5.134, "b": 5.204, "c": 5.313, "alpha": 89.89, "beta": 80.57, "gamma": 89.85}, "sites": [["Hf", "2i", 0.223, 0.4588, 0.2084], ["Zr", "2i", 0.2246, 0.0427, 0.7095], ["O", "2i", 0.0505, 0.7553, 0.9783], ["O", "2i", 0.052, 0.7404, 0.4781], ["O", "2i", 0.429, 0.1673, 0.3436], ["O", "2i", 0.4319, 0.3343, 0.8448]], "relaxed_in": "r²SCAN", "starting_structure": "an ordered model of a disordered alloy, made by putting other elements into a structure from the Materials Project or the Crystallography Open Database and relaxing it with the learned potential PET-OMat"}, "ground_state": {"method": "r²SCAN", "program": "our DFT code", "energy_above_hull_meV_per_atom": 0, "magnetic_order": "none"}, "notes_on_the_results": {"notes": ["VASP then relaxed the perfect cell and four of the defect's structures in HSE06, on the same lattice. The perfect cell's atoms moved by up to 0.01 Å, which gained 0.03 eV, and the defect's structures were given the same moves beforehand. The valence-band top is the perfect cell's highest level, moved by r²SCAN's step from its k-point to the true top. The gap of 5.43 eV is HSE06's by our DFT code on r²SCAN's structure, plus the 0.05 eV by which relaxing widened it at the cell's k-point. These values leave out spin–orbit coupling, which hardly changes the ground state's gap.", "With r²SCAN, VASP also relaxed the states that are stable or nearly so in a larger supercell, of 144 atoms whose images lie 12.4 Å apart, and corrected them likewise. That changed their energies by 0.00 eV at +1, 0.00 eV at 0 and −0.01 eV at −1. HSE06 wasn't run in that cell, and its energies at those charges are given the same changes.", "As the Fermi level rises through the gap, the defect's charge goes from +1 to −1. (+1/−1) lies 4.02 eV above the valence-band top and 1.41 eV below the conduction-band bottom. It takes more than one electron at once (negative U), and there the charge 0 lies 1.14 eV higher.", "Counting from the valence-band top, the study from r²SCAN's energies, in HSE06's gap of 5.38 eV on r²SCAN's structure, has (+1/−1) at 3.89 eV.", "At a charge of +1, it has 1 O at 0.98 Å. At a charge of −1, it has 1 Hf at 2.00 Å, 2 Zr at 2.08 to 2.31 Å and 4 O at 2.12 to 2.30 Å.", "The defect's own relaxation in HSE06 gained 0.02 eV at +1, 0.01 eV at 0 and 0.01 eV at −1.", "From H₂ gas at 1000 K and 1 bar, whatever else that would form, H⁺ costs −1.98 eV with the Fermi level at the valence-band top.", "HSE06 often makes so wide a gap too narrow, by a few tenths of an eV or, in the widest, by over 2 eV, so levels may lie further from one edge or both than is given, and one just inside the true gap may be missed."]}, "run_times": {"this_property": ["Our DFT code, r²SCAN single point (12 atoms, 72 k-points): 6 s on 4 vCPUs (AMD EPYC).", "Our DFT code, HSE06 single point with band energies (12 atoms, 48 k-points, bands at 5 k-points): 41 s on 16 vCPUs (AMD EPYC).", "Our DFT code, r²SCAN single point with band energies (12 atoms, 160 k-points, bands at 4 k-points): 9 s on 4 vCPUs (AMD EPYC).", "Our DFT code, r²SCAN DFPT Γ-point phonons, permittivity and Born charges with their ground state (12 atoms, 72 k-points, further k-points of its own for the field's response): 25 s on 16 vCPUs (AMD EPYC).", "pydefect, finite-size charge corrections, 39 runs: 2 to 4 s each on 4 vCPUs, summing to 81 s.", "Its runs, timed or not, include those on the perfect crystal, and the semilocal search for the defect's structures."]}}